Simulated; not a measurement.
{"formula": "AgCuZnSnSe4", "space_group": "I-4", "property": "self-trapping of a carrier as a small polaron", "of": {"carrier": "electron"}, "method": {"name": "r²SCAN+rVV10 supercell at one k-point, searched from several distortions in PBEsol, with the carrier's self-interaction avoided by taking its energy from an orbital of the distorted, neutral cell and its forces from a run with a twentieth of it", "program": "VASP 6.6.1, with our DFT code for the permittivities", "known_error": "In 34 cases in oxides and halides, of which only three were free holes, it agreed with measurement on whether a carrier traps itself."}, "notes": ["A starting distortion around a single atom was calculated for Sn, and for no other element.", "Only a few of the crystal's bonds and sites were distorted, so a trap elsewhere isn't ruled out.", "The values leave out spin–orbit coupling.", "The remaining notes are on the crystal's structure and ground state.", "r²SCAN+rVV10 puts Cu's and Ag's filled d levels too high, so such a compound's gap is typically 0.6 to 1.1 eV too narrow, and can close."], "values": {"trapping_energy_eV": 0.0}, "structure": {"cell": {"a": 5.804, "c": 11.531}, "sites": [["Ag", "2a", 0, 0, 0], ["Cu", "2c", 0, 0.5, 0.25], ["Zn", "2b", 0, 0, 0.5], ["Sn", "2d", 0, 0.5, 0.75], ["Se", "8g", 0.2257, 0.2497, 0.3727]], "relaxed_in": "r²SCAN+rVV10", "starting_structure": "a calculated one from the Open Quantum Materials Database"}, "ground_state": {"method": "r²SCAN+rVV10", "program": "our DFT code", "energy_above_hull_meV_per_atom": 21, "magnetic_order": "none"}, "notes_on_the_results": {"notes": ["The supercell has 48 atoms, and its images lie 10.8 Å apart. In that cell, at one mean-value k-point, away from Γ, VASP relaxed one starting distortion with PBEsol, in which it never bound the electron, and then that one with r²SCAN+rVV10. In r²SCAN+rVV10, at that k-point, the undistorted cell's lowest empty orbital is 56% on Se, 28% on Sn and 12% on Cu, counting only what lies within spheres about the atoms, which would miss much of it if it is s-like.", "No self-trapped electron was found. From the likeliest starting structure it spread too far to count as localised in both functionals, even when the forces that it exerts on the atoms were artificially increased. So the trapping energy is given as 0. A large polaron, wider than the cell, isn't ruled out."]}, "run_times": {"this_property": ["Our DFT code, r²SCAN single point, 2 runs (8 atoms): 15 s (200 k-points) and 30 s (4×4×4 k-mesh) on 4 vCPUs.", "Our DFT code, r²SCAN single point with band energies, 3 runs (8 atoms, 128 k-points): from 12 s (bands at 3 k-points) to 27 s (bands at 97 k-points) on 4 vCPUs (Intel Xeon 6975P-C), summing to 53 s.", "Our DFT code, r²SCAN DFPT permittivity and Born charges with their ground state (8 atoms, 4×4×4 k-mesh): 11 min on 4 vCPUs (Intel Xeon 6975P-C).", "Our DFT code, r²SCAN DFPT Γ-point phonons with their ground state (8 atoms, 4×4×4 k-mesh): 23 min on 4 vCPUs (AMD EPYC 9R45)."]}}